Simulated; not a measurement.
{"series": "Core levels after adsorption of GaCl3 on Si(100)", "what_changes": "how the surface is ended", "about": "These values are gathered from the members' own records, and the series may have further members that aren't given here. A pair of members is compared in the methods that have both. The methods disagree on it if two put it in opposite orders, each by more than any stated margin, and it's otherwise too close to tell if one is within that margin. Signs are counted likewise. A percentage is null where the mean size is within the margin. Agreement between methods doesn't show that they're right.", "quantities": [{"quantity": "Ga 2p3/2 binding energy from the clean face's vacuum level, in eV", "methods_and_checks": ["Plane-wave PAW DFT in VASP 6.6.1, as the difference of total energies with and without a core hole, corrected on a surface for the hole's periodic images. Each functional takes the same structure, which r²SCAN+rVV10 in our DFT code relaxed, mostly from a learned potential's proposal. Each element's binding energies are tied to one measured line, so the functionals' agreement on their size shows little, and it's their changes between members that test them. The runs have a frozen core, and on our test molecules r²SCAN's 2p shifts of Al, Si, P and S were on average 6 to 7% larger than all-electron PySCF's, by up to 0.6 eV, and some metals' were off by as large a share or more. A small shift whose initial- and final-state parts nearly cancel can be off by a larger one. A member with unlike atoms of an element gives the sort that its note names. Unless the quantity names an element, that atom can be of another element from one member to the next, as the one that binds comes first. Outside metals each face has its own zero, its vacuum level, so a change of binding energy between faces includes that of their potentials, and spectra wouldn't show it as it stands. Members can differ in their site and coverage, and their own records have the known errors."], "members": [{"member": "bare Si(100), with buckled dimers (p(2×2))", "note": "2p3/2 of Ga in GaCl3, bonded to 3 Cl, and to Si of the surface; its own record has a doubt; its sort is unchecked against measurements. Its energy was slow to settle, probably as electrons drifted into a level that the hole pulls down, so every functional's value may include some or all of that transfer.", "r²SCAN": 1123.39, "HSE06": 1123.55, "PBEsol": 1123.05}, {"member": "Si(100)-(2×1), with one H on each dimer atom", "note": "2p3/2 of Ga in GaCl3, bonded to H and 3 Cl; its sort is unchecked against measurements", "r²SCAN": 1123.29, "HSE06": 1123.4, "PBEsol": 1123.0}, {"member": "Si(100)-(2×1), with one OH and one H on each dimer, and every OH on the same side of the row", "note": "2p3/2 of Ga in GaCl3, bonded to 3 Cl, and to O of the surface; its sort is unchecked against measurements", "r²SCAN": 1123.24, "HSE06": 1123.34, "PBEsol": 1122.97}], "agreement": {"margin": 0.1, "all methods": {"on_each_member's_sign": {"agree": 3, "disagree": 0}, "on_each_pair's_order": {"agree": 0, "disagree": 0, "too_close_to_tell": 3}}, "HSE06 against r²SCAN": {"on_each_member's_sign": {"agree": 3, "disagree": 0}, "on_each_pair's_order": {"agree": 1, "disagree": 0, "too_close_to_tell": 2}, "mean_difference": 0.123, "mean_absolute_difference_as_percent_of_the_mean_size": 0.0, "mean_absolute_difference_in_changes_between_members_as_percent_of_their_mean_size": 40.0}, "PBEsol against r²SCAN": {"on_each_member's_sign": {"agree": 3, "disagree": 0}, "on_each_pair's_order": {"agree": 0, "disagree": 0, "too_close_to_tell": 3}, "mean_difference": -0.3, "mean_absolute_difference_as_percent_of_the_mean_size": 0.0, "mean_absolute_difference_in_changes_between_members_as_percent_of_their_mean_size": 46.7}}}, {"quantity": "Cl 2p3/2 binding energy from the clean face's vacuum level, in eV", "methods_and_checks": ["Plane-wave PAW DFT in VASP 6.6.1, as the difference of total energies with and without a core hole, corrected on a surface for the hole's periodic images. Each functional takes the same structure, which r²SCAN+rVV10 in our DFT code relaxed, mostly from a learned potential's proposal. Each element's binding energies are tied to one measured line, so the functionals' agreement on their size shows little, and it's their changes between members that test them. The runs have a frozen core, and on our test molecules r²SCAN's 2p shifts of Al, Si, P and S were on average 6 to 7% larger than all-electron PySCF's, by up to 0.6 eV, and some metals' were off by as large a share or more. A small shift whose initial- and final-state parts nearly cancel can be off by a larger one. A member with unlike atoms of an element gives the sort that its note names. Unless the quantity names an element, that atom can be of another element from one member to the next, as the one that binds comes first. Outside metals each face has its own zero, its vacuum level, so a change of binding energy between faces includes that of their potentials, and spectra wouldn't show it as it stands. Members can differ in their site and coverage, and their own records have the known errors."], "members": [{"member": "bare Si(100), with buckled dimers (p(2×2))", "note": "2p3/2 of Cl in GaCl3, bonded to Ga, and to Si of the surface; its own record has a doubt; its sort is unchecked against measurements", "r²SCAN": 204.27, "HSE06": 204.23, "PBEsol": 204.16}, {"member": "Si(100)-(2×1), with one H on each dimer atom", "note": "2p3/2 of Cl in GaCl3, bonded to Ga; its sort is unchecked against measurements", "r²SCAN": 203.8, "HSE06": 203.79, "PBEsol": 203.78}, {"member": "Si(100)-(2×1), with one OH and one H on each dimer, and every OH on the same side of the row", "note": "2p3/2 of Cl in GaCl3, bonded to Ga; its sort is unchecked against measurements", "r²SCAN": 203.57, "HSE06": 203.57, "PBEsol": 203.55}], "agreement": {"margin": 0.1, "all methods": {"on_each_member's_sign": {"agree": 3, "disagree": 0}, "on_each_pair's_order": {"agree": 3, "disagree": 0}}, "HSE06 against r²SCAN": {"on_each_member's_sign": {"agree": 3, "disagree": 0}, "on_each_pair's_order": {"agree": 3, "disagree": 0}, "mean_difference": -0.0167, "mean_absolute_difference_as_percent_of_the_mean_size": 0.0, "mean_absolute_difference_in_changes_between_members_as_percent_of_their_mean_size": 5.7}, "PBEsol against r²SCAN": {"on_each_member's_sign": {"agree": 3, "disagree": 0}, "on_each_pair's_order": {"agree": 3, "disagree": 0}, "mean_difference": -0.05, "mean_absolute_difference_as_percent_of_the_mean_size": 0.0, "mean_absolute_difference_in_changes_between_members_as_percent_of_their_mean_size": 12.9}}}]}